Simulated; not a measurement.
{"material": "amorphous Ca₅₅Al₄₅", "nominal_atomic_percent": {"Al": 45.0, "Ca": 55.0}, "how_its_cells_were_made": "The learned potential PET-MAD-S 1.6 cooled 6 melts of about 100 atoms (starting temperature 1400 to 1600 K) at 16 to 18 K/ps, with its pressure corrected to DFT's, to 45% of their starting temperature, and then to 300 K in a few ps. VASP, in r²SCAN at one k-point, without spin, then relaxed each glass's atoms and volume at 0 K. So fast a quench leaves more disorder than a real glass has, and the composition may really crystallise or unmix.", "cell": "Number 3 of 6. One cell's values scatter about the glass's.", "atoms_in_the_cell": {"Al": 44, "Ca": 54}, "structure": {"method": "A learned potential's quench, relaxed in r²SCAN by VASP.", "cubic_cell_side_angstrom": 14.183, "positions_angstrom": {"Al": [[13.0, 12.75, 2.9], [4.92, 1.98, 6.34], [0.84, 11.46, 11.46], [1.26, 8.71, 0.73], [5.16, 10.9, 13.94], [7.11, 9.06, 6.56], [3.22, 4.8, 1.74], [8.69, 4.9, 4.31], [10.04, 12.22, 11.62], [8.61, 4.55, 1.22], [13.07, 8.98, 6.31], [2.02, 4.75, 8.05], [9.32, 0.16, 10.11], [1.61, 2.54, 1.38], [2.27, 2.48, 6.68], [4.73, 9.78, 11.53], [11.22, 0.11, 3.96], [3.3, 10.39, 1.58], [5.44, 7.27, 5.41], [2.9, 7.32, 6.93], [9.44, 5.93, 10.5], [8.87, 12.07, 9.01], [0.89, 0.09, 1.92], [12.7, 12.66, 11.84], [6.22, 3.11, 4.27], [11.91, 7.11, 11.18], [8.21, 7.59, 4.67], [10.95, 4.67, 2.56], [7.38, 6.53, 14.07], [0.18, 4.42, 6.0], [11.02, 7.22, 8.59], [7.76, 11.68, 6.47], [7.92, 2.84, 6.28], [4.55, 12.29, 3.13], [5.3, 7.88, 8.05], [11.47, 12.92, 9.31], [9.61, 7.37, 12.79], [11.73, 4.86, 9.62], [1.6, 6.06, 14.16], [5.36, 1.22, 12.27], [2.69, 10.41, 13.12], [14.12, 3.91, 14.01], [0.52, 7.0, 5.25], [1.41, 9.47, 6.05]], "Ca": [[0.38, 13.55, 9.24], [11.48, 6.51, 5.27], [13.24, 9.35, 3.15], [6.71, 7.43, 10.95], [11.71, 9.82, 13.1], [3.27, 4.78, 4.87], [6.59, 14.0, 4.76], [9.59, 7.54, 1.92], [3.53, 1.34, 3.57], [9.2, 3.1, 9.14], [3.61, 12.84, 11.07], [0.04, 1.29, 4.72], [0.74, 8.29, 11.96], [8.05, 9.84, 13.69], [9.7, 11.46, 3.7], [3.24, 13.59, 6.84], [3.43, 6.57, 10.21], [1.64, 11.83, 3.88], [9.82, 14.13, 6.8], [5.27, 4.68, 7.71], [10.1, 9.6, 6.77], [12.74, 6.77, 0.32], [6.96, 12.56, 11.77], [0.72, 0.85, 12.82], [10.78, 4.42, 13.07], [0.25, 11.65, 0.35], [4.42, 10.34, 5.74], [8.28, 6.25, 7.47], [6.56, 0.36, 8.55], [11.85, 1.49, 11.25], [11.16, 3.06, 5.44], [12.89, 10.1, 9.43], [13.66, 2.64, 8.28], [6.07, 10.77, 8.91], [6.99, 13.09, 1.24], [3.37, 2.2, 9.65], [6.33, 9.6, 2.81], [8.61, 1.34, 13.06], [8.94, 1.97, 2.92], [14.08, 6.87, 8.33], [4.33, 7.59, 13.97], [0.07, 4.95, 2.88], [2.52, 9.98, 9.03], [10.84, 13.01, 0.49], [12.38, 1.93, 1.47], [6.82, 4.19, 11.86], [5.83, 2.75, 1.06], [3.28, 3.68, 13.01], [2.81, 7.85, 3.37], [9.44, 9.29, 10.26], [6.12, 5.91, 2.71], [0.29, 4.67, 11.11], [12.93, 12.14, 6.12], [3.57, 13.62, 0.39]]}}, "density": {"method": "The volume that VASP's r²SCAN gave after the learned potential's quench.", "known_error": "Against 31 measured amorphous metals it was 3% high on average, and its root-mean-square error in a change was 9%.", "g_per_cm3": 1.95}, "resistivity": {"method": "Calculated by the Kubo–Greenwood formula, in r²SCAN without spin, by our plane-wave PAW DFT code, at 500 eV on a shifted 3×3×3 mesh. The formula's delta function is broadened to a half-width of 0.1 eV at 1/e of its height. The conductivity is averaged over the axes. The structure is VASP's relaxed one, with no thermal motion, so the temperature enters only by the Fermi function. Spin–orbit coupling, localisation beyond the cell, and a real sample's impurities, voids and surfaces are left out.", "known_error": "It narrowly missed our bar on 93 measured amorphous metals with under 40% of Mn, Fe and Co. It was about 10% low on average, and the root-mean-square error of the logarithm was 26% (32% among films), against 53% for one constant. By a split made afterwards, the 71 that are based on transition metals give 21% against 28%, with 83% of clearly different pairs in the right order, where our bar is 85%. All ten that measure over 300 µΩ cm came out at 0.4 to 0.7 of that. Only one of the 93 held nitrogen, and none was a boride or phosphide of an early transition metal.", "at_300_k_microohm_cm": 245.0, "at_other_broadenings_microohm_cm": {"0.05 eV": 268.0, "0.2 eV": 242.0, "0.4 eV": 226.0}, "notes_on_the_results": {"cautions": ["The ten checked alloys that were calculated at over 200 µΩ cm came out at 0.5 to 1.4 of their measured values, and mostly too low."]}}, "density_of_states": {"method": "Our sums over the same levels, in r²SCAN without spin, by our plane-wave PAW DFT code, each broadened by exp(−x²/s²) with s = 0.15 eV, and counting both spins.", "known_error": "It wasn't checked against measurements. A measured Sommerfeld coefficient is larger than the bare one, by the electrons' coupling to vibrations and spins.", "at_the_fermi_level_per_ev_and_atom": 0.55}, "run_times": ["r²SCAN ground state and Kubo–Greenwood sums in our DFT code (98 atoms): 256 s on 16 vCPUs (AMD EPYC)."]}